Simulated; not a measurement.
{"formula": "Sr3Sb2", "space_group": "P-3m1", "property": "band gap", "method": {"name": "HSE06, without phonons or spin–orbit coupling, but for the values that name the coupling", "program": "dft", "known_error": "In our tests on 27 semiconductors to which it gave under 1 eV, HSE06 missed the measured gap by 0.2 eV on average."}, "notes": ["The change that spin–orbit coupling makes to the gap is from HSE06 made self-consistent with it."], "caution": "The crystal's structure or ground state is in some doubt; see the notes after the results.", "structure": {"cell": {"a": 5.556, "c": 7.133}, "sites": [["Sr", "1a", 0, 0, 0], ["Sr", "2d", "1/3", "2/3", 0.3134], ["Sb", "2d", "1/3", "2/3", 0.7862]], "relaxed_in": "r²SCAN+rVV10", "starting_structure": "a calculated one from the Alexandria database"}, "values": {"band_gap_eV": 0.97, "gap_type": "indirect", "valence_top_at": "Γ", "conduction_bottom_at": "K", "least_direct_gap_eV": 1.32, "least_direct_gap_at": "Γ", "band_gap_with_spin_orbit_eV": 0.94, "least_direct_gap_with_spin_orbit_eV": 1.28}, "ground_state": {"method": "r²SCAN+rVV10", "program": "dft", "energy_above_hull_meV_per_atom": 26, "band_gap_eV": 0.73, "band_gap_with_spin_orbit_eV": 0.7, "magnetic_order": "none"}, "notes_on_the_results": {"notes": ["The remaining notes are on the crystal's structure and ground state.", "The crystal's relaxation began in space group C2/m with 15 atoms in the primitive cell, and ended within 0.03 Å of the higher symmetry of space group P-3m1.", "The crystal lies 26 meV per atom above another structure of this formula, one built by analogy with a form of Ca₂CdSb₂, in space group Pnma."]}, "run_times": {"this_property": ["HSE06 single point with band energies (5 atoms, 100 k-points, bands at 2 k-points): 29 s on 16 vCPUs (Intel Xeon).", "HSE06 single point (5 atoms, 18 k-points): 6 s on 16 vCPUs (Intel Xeon).", "HSE06+SOC single point (5 atoms, 18 k-points): 45 s on 16 vCPUs (Intel Xeon).", "Together these used 21 vCPU-minutes."]}}